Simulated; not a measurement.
{"material": "Ca₂In on Ge(001)", "family": "metallic compounds on silicon and germanium", "design": {"semiconductor": "Ge", "face": "(001)", "contact": "Ca2In"}, "name": "Ca₂In on Ge(001)", "semiconductor": "Ge", "semiconductor_face": "(001)", "contact": "Ca2In", "contact_structure": "relaxed from COD 7222694", "contact_space_group": "Pnma", "spin": "none, so any magnetic order is left out", "terminating_element": null, "segregated_element": null, "method": "Periodic cells of alternating semiconductor and contact, each with two interfaces and its own orientation of the contact, which takes the strain. The learned potential PET-MAD chose each cell's endings and arrangement. Our DFT code then relaxed all but the semiconductor's middle in r²SCAN (PAW, 480 eV). A barrier joins r²SCAN's Fermi level to the bulk's HSE06 band edges through the electrostatic potential in that middle, with spin–orbit coupling in the valence edge. It and the interface energy are means of the cell's two interfaces. The interface energy is against the bulk semiconductor and the strained contact, whose strain energy is the learned potential's, at the chemical potentials given, which are in the middle of any range that is left free, and against the pure element for any added atoms. That with no reservoir has each cell at the potentials that favour it least, of those that the two crystals allow. A relaxation has settled once its forces are under 0.12 eV/Å and the next step promises under 0.03 eV, or once they are under 0.35 eV/Å and two steps have gained under 0.03 eV.", "check_against_measurements": {"summary": "This method failed its comparison with measurements on such contacts. Against published barriers of 12 compound contacts on Si and Ge, half of them sputtered nitrides and most with one reading, it was 0.30 eV off (root mean square). The difference between two contacts was 0.36 eV off, which is worse than the 0.26 eV of predicting none, and had the right sign in only 7 of 18 pairs that differ by 0.2 eV or more. Three of the nitrides, including the worst miss, had an amorphous layer at the interface, which the calculation lacks, but it fails without them too. SiGe and interface energies are unchecked. So these values are this method's, and aren't known to be a real contact's.", "properties": {}}, "known_limit": "In the comparison with measurements, six of the seven contacts on Ge whose electron barriers were calculated under 0.35 eV measure 0.49 to 0.60 eV. So a low calculated electron barrier on Ge, or a high one for holes, is probably not a real contact's.", "notes": ["every interface is clean and at 0 K; the search lets the outer 3 to 4 Å of each crystal mix, which for a reactive metal can take up most or all of the contact, as that may be only 11 Å thick", "the search is short and can miss the lowest arrangement, and the barriers have no image lowering or band bending", "the k-mesh is shifted to leave out the zone's centre, so states at a band's very edge aren't sampled; a negative barrier means that the Fermi level lies in the band, and its size is rough", "VASP supplied the band edges' small steps from the k-mesh to the true extrema, and the spin–orbit shift"], "caution": "Some of these results are doubtful; see the notes after them.", "electron_barrier_eV": 0.58, "hole_barrier_eV": 0.08, "hse06_band_gap_eV": 0.65, "interface_energy_J_per_m2": -0.5, "interface_energy_with_no_reservoir_J_per_m2": -0.3, "values_are": "means over the cells", "cells_without_a_result": 0, "barrier_standard_error_eV": 0.14, "barrier_standard_error_is": "from the 0.14 eV by which such a contact's cells usually scatter", "chemical_potentials_against_the_elements_eV": {"Ge": 0.0, "Ca": -0.35, "In": -0.7}, "cells": [{"contact_face": "(001)", "contact_strains_percent": [3.3, -6.3], "area_angstrom2": 112.7, "formula": "Ca44Ge111In18", "electron_barrier_eV": 0.58, "hole_barrier_eV": 0.08, "interface_energy_J_per_m2": -0.5, "depth_of_the_deepest_atom_whose_bonding_differs_from_the_bulks_angstrom": 4.3, "k_mesh": [4, 2, 1], "largest_force_eV_per_angstrom": 0.068, "relaxation_settled": true, "thickest_mixed_layer_angstrom": 3.0, "contact_atoms": 62, "contact_atoms_over_3.6_angstrom_from_the_semiconductors": 28, "structure_from_the_learned_potential": {"lattice_angstrom": [[4.013, 8.027, 0.0], [-12.04, 4.013, 0.0], [-4.383, -0.621, 39.083]], "species": ["Ca", "Ca", "In", "Ca", "In", "In", "Ge", "Ge", "Ca", "Ca", "Ca", "Ca", "Ge", "Ge", "Ge", "Ge", "Ca", "Ca", "Ca", "Ge", "Ge", "Ge", "Ge", "Ge", "Ge", "Ge", "Ge", "Ge", "Ge", "Ge", "Ge", "Ge", "Ge", "Ge", "Ge", "Ge", "Ge", "Ge", "Ge", "Ge", "Ge", "Ge", "Ge", "Ge", "Ge", "Ge", "Ge", "Ge", "Ge", "Ge", "Ge", "Ge", "Ge", "Ge", "Ge", "Ge", "Ge", "Ge", "Ge", "Ge", "Ge", "Ge", "Ge", "Ge", "Ge", "Ge", "Ge", "Ge", "Ge", "Ge", "Ge", "Ge", "Ge", "Ge", "Ge", "Ge", "Ge", "Ge", "Ge", "Ge", "Ge", "Ge", "Ge", "Ge", "Ge", "Ge", "Ge", "Ge", "Ge", "Ge", "Ge", "Ge", "Ge", "Ge", "Ge", "Ge", "Ge", "Ge", "Ge", "Ge", "Ge", "Ge", "Ge", "Ge", "Ge", "Ge", "Ge", "Ge", "Ge", "Ge", "Ge", "Ge", "Ge", "Ge", "Ge", "Ge", "Ge", "Ge", "Ca", "Ca", "Ge", "Ge", "Ge", "Ca", "Ge", "Ca", "Ca", "Ca", "Ca", "Ge", "Ge", "In", "Ca", "In", "In", "Ca", "Ca", "Ca", "Ca", "Ca", "In", "In", "In", "Ca", "Ca", "Ca", "Ca", "Ca", "Ca", "In", "In", "In", "Ca", "Ca", "Ca", "Ca", "Ca", "Ca", "In", "In", "In", "Ca", "Ca", "Ca", "Ca", "Ca", "Ca", "In", "In", "In", "Ca", "Ca", "Ca"], "cartesian_positions_angstrom": [[-8.312, 7.498, -13.03], [-1.559, 1.676, -13.025], [-8.182, 4.229, -13.298], [-3.094, 9.231, -12.923], [2.487, 6.46, -12.79], [-2.771, 5.99, -12.774], [-5.408, 7.256, -12.448], [-10.492, 5.514, -12.325], [-4.592, 3.608, -11.474], [0.329, 4.343, -11.378], [-6.221, 10.162, -11.221], [-0.055, 8.033, -10.871], [-2.177, 2.156, -10.167], [-2.572, 9.946, -10.076], [-1.868, 5.93, -10.072], [2.759, 6.094, -10.088], [-8.203, 5.263, -10.14], [-4.656, 6.765, -9.749], [0.507, 1.477, -9.512], [-9.854, 7.933, -8.838], [-5.985, 4.028, -8.699], [2.032, 8.045, -8.626], [-2.033, 3.993, -8.56], [-2.101, 8.041, -8.548], [-6.105, 8.83, -8.481], [-5.951, 11.359, -8.422], [0.115, 4.032, -7.258], [-4.055, 3.981, -7.137], [-8.045, 8.087, -7.152], [-0.011, 8.007, -7.172], [-7.948, 3.991, -7.112], [-4.102, 8.087, -7.05], [-8.008, 11.985, -7.03], [0.022, 2.049, -5.714], [0.011, 5.991, -5.725], [-8.019, 6.047, -5.721], [-8.075, 10.001, -5.631], [-4.014, 1.985, -5.698], [-4.037, 6.011, -5.693], [-3.97, 10.063, -5.636], [-6.02, 10.033, -4.257], [-10.033, 6.02, -4.257], [-6.02, 2.007, -4.257], [-6.02, 6.02, -4.257], [2.007, 6.02, -4.257], [-2.007, 2.007, -4.257], [-2.007, 6.02, -4.257], [-10.033, 4.013, -2.838], [-10.033, 8.027, -2.838], [-6.02, 4.013, -2.838], [-6.02, 8.027, -2.838], [2.007, 8.027, -2.838], [-2.007, 4.013, -2.838], [-2.007, 8.027, -2.838], [-4.013, 8.027, -1.419], [-8.027, 4.013, -1.419], [0.0, 8.027, -1.419], [-4.013, 4.013, -1.419], [-8.027, 8.027, -1.419], [0.0, 0.0, -1.419], [0.0, 4.013, -1.419], [-4.013, 10.033, 0.0], [-8.027, 6.02, 0.0], [-4.013, 2.007, 0.0], [-4.013, 6.02, 0.0], [-8.027, 10.033, 0.0], [0.0, 2.007, 0.0], [0.0, 6.02, 0.0], [-2.007, 6.02, 1.419], [-6.02, 2.007, 1.419], [2.007, 6.02, 1.419], [-2.007, 2.007, 1.419], [-6.02, 6.02, 1.419], [-6.02, 10.033, 1.419], [-10.033, 6.02, 1.419], [-2.007, 8.027, 2.838], [-6.02, 4.013, 2.838], [2.007, 8.027, 2.838], [-2.007, 4.013, 2.838], [-6.02, 8.027, 2.838], [-10.033, 4.013, 2.838], [-10.033, 8.027, 2.838], [0.0, 4.013, 4.257], [0.0, 8.027, 4.257], [-8.027, 8.027, 4.257], [0.0, 0.0, 4.257], [-4.013, 4.013, 4.257], [-4.013, 8.027, 4.257], [-8.027, 4.013, 4.257], [-0.06, 6.023, 5.647], [-3.977, 2.007, 5.704], [-8.031, 10.03, 5.694], [-0.002, 2.008, 5.694], [-4.022, 6.025, 5.694], [-3.96, 10.027, 5.652], [-8.075, 6.016, 5.702], [-5.95, 10.013, 7.045], [1.919, 6.01, 7.052], [-6.052, 6.009, 7.089], [-1.98, 10.046, 7.112], [-2.01, 5.989, 7.138], [-10.081, 5.986, 7.181], [-1.973, 2.025, 7.166], [-6.01, 4.029, 8.524], [-1.975, 8.022, 8.538], [2.06, 7.971, 8.521], [-6.112, 8.031, 8.493], [-9.987, 3.901, 8.567], [1.879, 4.057, 8.546], [-1.923, 4.038, 8.658], [-4.037, 7.896, 9.899], [-7.969, 4.224, 9.988], [-8.164, 8.589, 9.874], [-7.906, 11.119, 9.979], [-4.012, 4.088, 9.999], [0.026, 8.061, 10.026], [0.03, 4.004, 10.248], [-4.048, 10.063, 11.215], [-1.392, 1.265, 11.164], [-9.695, 6.267, 11.428], [-4.189, 2.175, 11.518], [0.394, 6.182, 11.604], [-4.045, 5.925, 11.624], [-6.231, 7.845, 11.845], [-6.103, 11.059, 12.164], [-2.074, 8.092, 12.356], [-6.557, 4.017, 12.719], [-8.776, 10.0, 12.759], [-1.585, 4.37, 12.896], [-7.93, 6.562, 13.925], [-1.128, 0.915, 14.026], [-3.696, 2.244, 14.296], [0.608, 6.991, 14.575], [-4.874, 9.639, 14.25], [1.755, 3.85, 14.833], [-10.179, 4.622, 14.635], [-4.579, 6.307, 14.613], [-2.32, 9.286, 16.013], [-0.974, 2.877, 16.221], [-7.444, 8.418, 16.175], [-1.869, 6.109, 16.387], [3.392, 7.54, 16.398], [-7.197, 4.96, 16.247], [-5.213, 10.738, 17.576], [-4.245, 3.926, 17.284], [1.279, 5.319, 17.674], [-4.626, 7.303, 18.386], [0.62, 8.626, 18.2], [-9.905, 6.078, 18.138], [-2.334, 9.621, 19.242], [-0.947, 2.772, 19.414], [-7.64, 8.259, 19.44], [-1.677, 5.9, 19.599], [3.747, 7.414, 19.538], [-6.96, 4.739, 19.661], [-5.077, 9.592, 21.105], [-3.814, 2.778, 21.019], [1.52, 4.085, 21.097], [-4.434, 5.929, 21.41], [0.891, 7.251, 21.188], [-9.843, 4.702, 21.232], [-2.104, 8.251, 22.25], [-0.867, 1.427, 22.505], [-7.42, 6.877, 22.478], [-1.53, 4.813, 23.152], [-8.036, 10.19, 22.964], [-6.535, 3.58, 23.463], [-4.86, 9.472, 24.35], [-3.535, 2.563, 24.4], [1.816, 3.959, 24.23], [-4.476, 6.327, 24.597], [0.729, 7.125, 24.404], [-9.847, 4.638, 24.448]]}, "structure_relaxed_in_r2scan": {"lattice_angstrom": [[4.013, 8.027, 0.0], [-12.04, 4.013, 0.0], [-4.386, -0.594, 39.049]], "species": ["Ca", "Ca", "In", "Ca", "In", "In", "Ge", "Ge", "Ca", "Ca", "Ca", "Ca", "Ge", "Ge", "Ge", "Ge", "Ca", "Ca", "Ca", "Ge", "Ge", "Ge", "Ge", "Ge", "Ge", "Ge", "Ge", "Ge", "Ge", "Ge", "Ge", "Ge", "Ge", "Ge", "Ge", "Ge", "Ge", "Ge", "Ge", "Ge", "Ge", "Ge", "Ge", "Ge", "Ge", "Ge", "Ge", "Ge", "Ge", "Ge", "Ge", "Ge", "Ge", "Ge", "Ge", "Ge", "Ge", "Ge", "Ge", "Ge", "Ge", "Ge", "Ge", "Ge", "Ge", "Ge", "Ge", "Ge", "Ge", "Ge", "Ge", "Ge", "Ge", "Ge", "Ge", "Ge", "Ge", "Ge", "Ge", "Ge", "Ge", "Ge", "Ge", "Ge", "Ge", "Ge", "Ge", "Ge", "Ge", "Ge", "Ge", "Ge", "Ge", "Ge", "Ge", "Ge", "Ge", "Ge", "Ge", "Ge", "Ge", "Ge", "Ge", "Ge", "Ge", "Ge", "Ge", "Ge", "Ge", "Ge", "Ge", "Ge", "Ge", "Ge", "Ge", "Ge", "Ge", "Ge", "Ca", "Ca", "Ge", "Ge", "Ge", "Ca", "Ge", "Ca", "Ca", "Ca", "Ca", "Ge", "Ge", "In", "Ca", "In", "In", "Ca", "Ca", "Ca", "Ca", "Ca", "In", "In", "In", "Ca", "Ca", "Ca", "Ca", "Ca", "Ca", "In", "In", "In", "Ca", "Ca", "Ca", "Ca", "Ca", "Ca", "In", "In", "In", "Ca", "Ca", "Ca", "Ca", "Ca", "Ca", "In", "In", "In", "Ca", "Ca", "Ca"], "cartesian_positions_angstrom": [[-8.301, 7.48, -13.015], [-1.524, 1.692, -12.986], [-8.177, 4.237, -13.295], [-3.104, 9.229, -12.893], [2.54, 6.439, -12.786], [-2.791, 5.97, -12.77], [-5.406, 7.184, -12.449], [-10.488, 5.501, -12.312], [-4.588, 3.605, -11.436], [0.348, 4.328, -11.334], [-6.195, 10.14, -11.202], [-0.06, 8.053, -10.814], [-2.16, 2.173, -10.154], [-2.569, 9.945, -10.08], [-1.862, 5.919, -10.077], [2.782, 6.106, -10.06], [-8.201, 5.218, -10.118], [-4.657, 6.767, -9.722], [0.53, 1.49, -9.476], [-9.851, 7.955, -8.785], [-5.99, 3.995, -8.673], [2.036, 8.067, -8.613], [-2.041, 3.998, -8.544], [-2.121, 8.038, -8.543], [-6.114, 8.832, -8.463], [-5.967, 11.335, -8.412], [0.102, 4.044, -7.239], [-4.056, 3.99, -7.118], [-8.03, 8.083, -7.116], [-0.021, 8.018, -7.166], [-7.962, 3.993, -7.104], [-4.118, 8.081, -7.042], [-8.008, 11.981, -7.02], [0.024, 2.047, -5.712], [0.008, 6.004, -5.723], [-8.021, 6.036, -5.703], [-8.072, 10.0, -5.621], [-4.014, 1.993, -5.694], [-4.042, 6.014, -5.684], [-3.974, 10.063, -5.64], [-6.02, 10.033, -4.257], [-10.033, 6.02, -4.257], [-6.02, 2.007, -4.257], [-6.02, 6.02, -4.257], [2.007, 6.02, -4.257], [-2.007, 2.007, -4.257], [-2.007, 6.02, -4.257], [-10.033, 4.013, -2.838], [-10.033, 8.027, -2.838], [-6.02, 4.013, -2.838], [-6.02, 8.027, -2.838], [2.007, 8.027, -2.838], [-2.007, 4.013, -2.838], [-2.007, 8.027, -2.838], [-4.013, 8.027, -1.419], [-8.027, 4.013, -1.419], [0.0, 8.027, -1.419], [-4.013, 4.013, -1.419], [-8.027, 8.027, -1.419], [0.0, 0.0, -1.419], [0.0, 4.013, -1.419], [-4.013, 10.033, 0.0], [-8.027, 6.02, 0.0], [-4.013, 2.007, 0.0], [-4.013, 6.02, 0.0], [-8.027, 10.033, 0.0], [0.0, 2.007, 0.0], [0.0, 6.02, 0.0], [-2.007, 6.02, 1.419], [-6.02, 2.007, 1.419], [2.007, 6.02, 1.419], [-2.007, 2.007, 1.419], [-6.02, 6.02, 1.419], [-6.02, 10.033, 1.419], [-10.033, 6.02, 1.419], [-2.007, 8.027, 2.838], [-6.02, 4.013, 2.838], [2.007, 8.027, 2.838], [-2.007, 4.013, 2.838], [-6.02, 8.027, 2.838], [-10.033, 4.013, 2.838], [-10.033, 8.027, 2.838], [0.0, 4.013, 4.257], [0.0, 8.027, 4.257], [-8.027, 8.027, 4.257], [0.0, 0.0, 4.257], [-4.013, 4.013, 4.257], [-4.013, 8.027, 4.257], [-8.027, 4.013, 4.257], [-0.041, 6.025, 5.65], [-3.976, 2.001, 5.703], [-8.026, 10.028, 5.69], [0.005, 2.011, 5.683], [-4.008, 6.031, 5.689], [-3.961, 10.025, 5.647], [-8.064, 6.015, 5.692], [-5.95, 10.016, 7.038], [1.945, 6.009, 7.065], [-6.036, 6.022, 7.068], [-1.975, 10.041, 7.104], [-1.995, 5.99, 7.133], [-10.071, 5.992, 7.155], [-1.956, 2.034, 7.155], [-5.985, 4.035, 8.477], [-1.952, 8.023, 8.529], [2.078, 7.989, 8.51], [-6.122, 8.037, 8.482], [-9.997, 3.913, 8.536], [1.898, 4.044, 8.537], [-1.911, 4.037, 8.646], [-4.033, 7.869, 9.87], [-7.933, 4.248, 9.905], [-8.149, 8.623, 9.874], [-7.907, 11.145, 9.958], [-4.004, 4.086, 9.978], [0.049, 8.066, 10.027], [0.041, 4.016, 10.229], [-4.122, 10.097, 11.087], [-1.432, 1.254, 11.208], [-9.661, 6.261, 11.372], [-4.289, 2.188, 11.513], [0.398, 6.19, 11.599], [-4.052, 5.911, 11.62], [-6.199, 7.874, 11.849], [-6.087, 11.056, 12.188], [-2.1, 8.068, 12.293], [-6.617, 4.05, 12.665], [-8.742, 9.974, 12.78], [-1.571, 4.405, 12.873], [-7.932, 6.566, 13.914], [-1.113, 0.922, 14.068], [-3.657, 2.267, 14.276], [0.614, 6.986, 14.539], [-4.969, 9.644, 14.344], [1.749, 3.847, 14.832], [-10.187, 4.641, 14.648], [-4.607, 6.262, 14.602], [-2.341, 9.334, 15.973], [-0.958, 2.902, 16.212], [-7.482, 8.387, 16.199], [-1.877, 6.147, 16.422], [3.381, 7.513, 16.406], [-7.228, 4.901, 16.219], [-5.264, 10.719, 17.603], [-4.224, 3.915, 17.275], [1.286, 5.292, 17.675], [-4.623, 7.281, 18.374], [0.593, 8.579, 18.157], [-9.893, 6.062, 18.108], [-2.335, 9.61, 19.19], [-0.917, 2.778, 19.399], [-7.642, 8.292, 19.438], [-1.674, 5.884, 19.625], [3.711, 7.42, 19.549], [-6.961, 4.723, 19.666], [-5.09, 9.609, 21.065], [-3.814, 2.777, 20.995], [1.547, 4.076, 21.092], [-4.441, 5.916, 21.439], [0.877, 7.232, 21.202], [-9.869, 4.693, 21.218], [-2.138, 8.26, 22.244], [-0.88, 1.455, 22.534], [-7.399, 6.919, 22.503], [-1.486, 4.839, 23.121], [-8.06, 10.219, 22.944], [-6.539, 3.592, 23.446], [-4.85, 9.455, 24.319], [-3.51, 2.645, 24.402], [1.828, 3.988, 24.239], [-4.466, 6.302, 24.611], [0.749, 7.152, 24.393], [-9.862, 4.631, 24.406]]}}], "notes_on_the_results": {"notes": ["in its cell the two crystals have mixed, so the interface isn't abrupt: the barrier there is that of the mixed layer found, and not of the contact's own crystal and face, and the interface energy includes the heat of that reaction, as far as this thin cell and short search let it go", "the search could add or remove atoms at the chemical potentials given, as if from a reservoir, and the interface energy includes what that gained; had the two crystals been their only source, with pure elements left over, the same cells would give −0.30 J/m², or less if those elements reacted in turn"]}, "run_times": ["structure search with the learned potential PET-MAD (173 atoms): 1,000 s on 16 vCPUs (AMD EPYC).", "r²SCAN relaxation in our DFT code (173 atoms): 131 s on 60 vCPUs (AMD EPYC).", "r²SCAN single point in our DFT code (173 atoms): 261 s on 60 vCPUs (AMD EPYC)."]}